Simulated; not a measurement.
{"step": "Si–H → bare Si + H on a nearby anion", "site": "a dangling bond on Si, backed by two Si and one O", "place": "0.6 Å into the Si from interface 1, the upper (001) face of Si under Al₂O₃", "stack": "Al₂O₃ on Si(001)", "series": ["the step X–H → bare X + H on a nearby anion (X is the site's own atom), at the dangling bonds in a stack of Al₂O₃ on Si(001)"], "model": "The clean cell has 255 atoms and is 10.9 × 10.9 Å in the plane. It repeats 17 Å of Si and 15 Å of amorphous Al₂O₃, with no vacuum. The cell is a periodic stack of 17 Å of Si(001), at its own r²SCAN lattice in the plane, and 15 Å of amorphous Al₂O₃, of about 3.2 g/cm³. The channel's two faces have 24 Si–O and 4 Si–H bonds, and 2 Si–Si between their own atoms. The film has just enough oxygen to close every shell. The learned potentials NEP89 and PET-MAD melted the film and cooled it over about 110 ps, with restraints that kept the faces' chosen bonds, the layers and a small dipole, and kept it from crystallising. It was chosen from several such quenches for a clean gap and a weak field in the channel, in r²SCAN. r²SCAN made and undid 12 defects in it, to let it settle, and relaxed its atoms and its period. A real interface has many local structures, and this is only one model. The disorder of so small a cell leaves a built-in field of about 0.7 V/nm in the film, in HSE06, which shifts its levels with depth.", "method": "Plane-wave PAW DFT in our DFT code, with waves that fade out about a cutoff of 510 eV and end at 561, the one k-point (¼, ¼, ¼) and 0.01 eV of Gaussian smearing. A model of springs sketched routes for this step, with its possible partners and the sides from which they meet. A learned potential followed those, and proposed 4 routes. The meta-GGA r²SCAN took a single point at each one's top, and relaxed the ends of the lowest 3, with all atoms free in a fixed lattice. It ran a climbing-image nudged elastic band of five inner images on 3 of them, and the one with about the lowest top is given, with a preference for the named bonds and for low ends. The screened hybrid HSE06 then relaxed that route's ends and band again. The values in the double range-separated hybrid HISS are single points on HSE06's structures. The values in the GGA RPBE are single points on r²SCAN's structures. The periodic images of each stage's fitted dipole are removed by this study's own model of layered dielectrics. Every functional's start, top and end were solved with a search for lower electronic states. This is one step at one site of one model, and another mechanism can be lower. The energies have no vibrations, tunnelling or temperature.", "known_errors": "Against 10 measured activation energies of H₂'s reaction with dangling bonds and of the H's loss, with zero-point terms, HSE06 was 0.35 eV off on average (16% of their size). That missed our marks, but beat predicting no change between like cases. The others' mean misses were: HISS 0.36 eV (17%), r²SCAN 0.39 eV (18%). At the Si and Ge of a channel, its barriers counted from H₂ in the gas were on average 0.33 eV too low (21%), and its energies to free an H atom 0.48 eV too high (18%). Some of the measured barriers count from H₂ dissolved in the oxide, which could move that first error by 0.1 eV (6%) either way. Those are all in Si, SiGe, SiC or SiO₂, and no other material's, passivant's or step's energy was checked. In 162 cases drawn at random, a wider search from another seed found a top over 0.1 eV lower in r²SCAN for 11, by up to 1.05 eV (65% of its barrier). In 124 cases, VASP's r²SCAN barrier on the same structures differed by 0.01 eV on average (0.9%).", "notes": ["In r²SCAN another route's end, with the products placed otherwise, lies 0.84 eV under this one's, so the barrier from there is that much higher."], "conventions": "The reaction energy is the end's less the start's. Each is this route's own local minimum, with the reactants or the products side by side, and their lowest form can lie well under it. Atoms keep their numbers in the clean stack, but for added ones and the site's own H, which follow those, and z runs across the layers. Each near atom is given in one periodic image, so a bond may cross the cell's edge. An IAO charge is an atom's charge in our DFT code's intrinsic atomic orbitals.", "bonds_in_HSE06": {"broken": ["Si103–H256", "Al130–O251", "Al175–O225"], "formed": ["O106–Al170", "Al137–O216", "Al161–O233", "O225–H256"]}, "barrier_eV": {"HSE06": 1.97, "HISS": 2.19, "r²SCAN": 1.92, "RPBE": 1.77}, "reverse_barrier_eV": {"HSE06": 0.25, "HISS": 0.26, "r²SCAN": 0.17, "RPBE": 0.24}, "reaction_energy_eV": {"HSE06": 1.72, "HISS": 1.93, "r²SCAN": 1.75, "RPBE": 1.53}, "agreement_of_the_functionals": {"spread_of_the_barrier": "0.42 eV, or 21% of HSE06's barrier", "all_give_the_reaction_energy_one_sign": true}, "paths": {"HSE06": {"distance_along_it_angstrom": [0.0, 0.79, 1.6, 2.49, 3.32, 3.82, 4.43], "uncorrected_energy_eV": [0.0, 0.17, 0.62, 1.0, 1.98, 1.78, 1.74], "lengths_angstrom": {"Si103–H256": [1.47, 1.48, 1.47, 1.47, 1.74, 2.11, 2.23], "O106–Al170": [2.95, 2.76, 2.63, 2.28, 2.11, 2.0, 2.01], "Al130–O251": [1.99, 2.34, 2.59, 2.63, 2.82, 2.9, 2.91], "Al137–O216": [2.86, 2.89, 2.93, 2.89, 2.84, 2.62, 2.18], "Al161–O233": [2.43, 2.23, 2.07, 1.97, 1.97, 1.99, 2.0], "Al175–O225": [1.85, 2.01, 2.74, 3.07, 3.27, 3.25, 3.15], "O225–H256": [2.96, 2.92, 2.53, 2.09, 1.22, 0.99, 0.98]}}, "r²SCAN": {"distance_along_it_angstrom": [0.0, 0.73, 1.19, 1.84, 2.67, 3.36, 4.31], "uncorrected_energy_eV": [0.0, 0.16, 0.45, 0.69, 1.11, 1.93, 1.77], "lengths_angstrom": {"Si103–H256": [1.48, 1.48, 1.48, 1.47, 1.47, 1.76, 2.22], "O106–Al170": [2.88, 2.66, 2.66, 2.46, 2.2, 2.06, 1.99], "Al130–O251": [2.03, 2.29, 2.48, 2.6, 2.64, 2.81, 2.88], "Al137–O216": [2.85, 2.86, 2.9, 2.9, 2.86, 2.8, 2.17], "Al161–O233": [2.4, 2.21, 2.13, 2.02, 1.96, 1.97, 2.0], "Al175–O225": [1.86, 2.0, 2.39, 2.9, 3.09, 3.28, 3.16], "O225–H256": [2.96, 2.96, 2.74, 2.46, 1.96, 1.21, 0.99]}}}, "hydrogen's_vibrations_in_r²SCAN": {"moving_atoms_with_all_others_held": ["H256"], "harmonic_modes_per_cm": {"start": [630, 784, 2224], "top": ["930i", 1138, 1336], "end": [642, 1012, 3182]}, "zero_point_energy_to_add_eV": {"barrier": {"H": -0.072, "D": -0.051}, "reverse_barrier": {"H": -0.146, "D": -0.104}, "reaction_energy": {"H": 0.074, "D": 0.053}}}, "rates": {"about": "Estimates as (kT/h) exp(−barrier/kT), with any zero-point term above, and with no entropy or tunnelling. They are for atoms that already lie as at that end, so the supply of a reactant isn't in them. A barrier under 0.15 eV has none, nor has a path with no top between its ends, or an end that is held or that lies over a dip. The isotope ratio is from the harmonic partition functions of the modes above. An error of 0.1 eV is a factor of 18 at 125 °C, and of 6 at 400 °C.", "forward at 125 °C": {"log10_per_second": {"HSE06": -11.1, "HISS": -13.9, "r²SCAN": -10.5, "RPBE": -8.6}, "spread_in_decades": 5.3, "rate_over_that_with_D_for_every_moving_H": 2.1}, "forward at 400 °C": {"log10_per_second": {"HSE06": -1.1, "HISS": -2.7, "r²SCAN": -0.7, "RPBE": 0.4}, "spread_in_decades": 3.1, "rate_over_that_with_D_for_every_moving_H": 1.7}}, "electrons_in_HSE06": {"gap of Si, eV": 1.13, "start": {"iao_charges": {"H256": -0.09, "Si103": 0.66, "O225": -0.9}}, "top": {"iao_charges": {"H256": 0.21, "Si103": 0.23, "O225": -0.84}, "localised orbitals over the valence edge of Si": [{"eV": -0.07, "spin": "both", "filling": 1.0, "largest_shares": {"Si103": 0.21, "H256": 0.16, "O225": 0.1, "Si92": 0.07}}]}, "end": {"iao_charges": {"H256": 0.36, "Si103": 0.09, "O225": -0.78}, "localised orbitals over the valence edge of Si": [{"eV": 0.37, "spin": "both", "filling": 1.0, "largest_shares": {"Si103": 0.38, "H256": 0.08, "Si92": 0.08, "Si93": 0.07}}]}}, "ends_in_HSE06": {"start": [{"atom": "H256", "bonds_angstrom": {"Si103": 1.475}}, {"atom": "Si103", "bonds_angstrom": {"H256": 1.475, "O106": 1.66, "Si92": 2.33, "Si93": 2.334}, "bond_angles_degrees": [106.0, 106.8, 107.6, 110.3, 111.9, 114.3]}, {"atom": "O225", "bonds_angstrom": {"Al170": 1.732, "Al137": 1.828, "Al175": 1.846}, "bond_angles_degrees": [98.5, 100.0, 140.5]}], "end": [{"atom": "H256", "bonds_angstrom": {"O225": 0.978}}, {"atom": "Si103", "bonds_angstrom": {"O106": 1.88, "Si93": 2.318, "Si92": 2.33}, "bond_angles_degrees": [107.5, 107.6, 108.3]}, {"atom": "O225", "bonds_angstrom": {"H256": 0.978, "Al170": 1.846, "Al137": 1.881}, "bond_angles_degrees": [101.5, 109.6, 146.1]}]}, "near_atoms_in_HSE06_angstrom": {"start": {"H256": [0.42, -0.67, -0.37], "O225": [0.92, 1.58, 1.48], "Si103": [1.19, -0.12, -1.5], "Al170": [1.75, 0.12, 1.92], "O106": [2.35, 0.89, -0.86], "O233": [0.91, -1.33, 1.69], "Al137": [-0.78, 2.24, 1.32], "O238": [-2.0, -1.36, 1.47], "Al219": [-0.6, -1.6, 2.45], "O111": [-0.92, 2.69, -0.34], "Si92": [-0.35, 0.95, -2.88], "Si100": [-1.83, 2.11, -1.53], "O105": [-2.94, 1.0, -1.0], "O248": [-2.26, 1.45, 1.86], "O251": [1.62, 0.57, 3.66], "O144": [3.41, -0.41, 1.73], "Si93": [2.33, -1.82, -2.61], "O235": [-0.22, 3.39, 2.54], "O240": [-1.09, -0.53, 3.88], "Si104": [3.47, 2.08, -1.12], "Al161": [3.13, -2.25, 2.01], "Al175": [1.52, 2.7, 2.82], "Al143": [0.16, 0.44, 4.62], "O156": [3.57, 2.08, 2.94], "O216": [-3.02, 4.01, 1.15], "O234": [2.41, 4.14, 2.17], "Al130": [2.72, -0.45, 4.96]}, "top, those over 0.1 Å from the start": {"H256": [0.0, 0.0, 0.0], "O225": [-0.01, 0.67, 1.03], "Si103": [1.0, -0.22, -1.4], "Al170": [1.66, 0.13, 1.41], "O106": [2.19, 0.83, -0.5], "O233": [1.14, -1.52, 1.65], "Al137": [-0.97, 2.12, 1.22], "Al219": [-0.5, -1.58, 2.31], "O111": [-1.06, 2.81, -0.37], "O248": [-2.43, 1.46, 1.9], "O251": [1.36, 0.91, 3.12], "O235": [0.0, 3.15, 2.32], "O240": [-1.05, -0.55, 3.76], "Si104": [3.36, 1.98, -0.98], "Al161": [2.96, -2.2, 2.0], "Al175": [1.65, 2.69, 3.0], "Al143": [0.17, 0.53, 4.37], "O156": [3.57, 2.12, 3.05], "Al130": [2.84, -0.53, 5.03]}, "end, those over 0.1 Å from the start": {"H256": [-0.37, 0.39, 0.23], "O225": [-0.08, 0.91, 1.0], "Si103": [1.0, -0.36, -1.36], "Al170": [1.59, 0.19, 1.33], "O106": [2.17, 0.83, -0.48], "O233": [1.06, -1.44, 1.68], "Al137": [-1.2, 2.41, 1.21], "Al219": [-0.54, -1.61, 2.35], "O111": [-1.08, 2.87, -0.47], "Si100": [-1.87, 2.1, -1.64], "O248": [-2.47, 1.42, 1.92], "O251": [1.3, 0.97, 3.06], "O144": [3.29, -0.33, 1.7], "O235": [-0.07, 3.25, 2.33], "O240": [-1.1, -0.54, 3.76], "Si104": [3.35, 1.96, -0.98], "Al161": [2.9, -2.16, 1.99], "Al175": [1.58, 2.73, 2.97], "Al143": [0.14, 0.55, 4.33], "O156": [3.55, 2.16, 3.04], "O216": [-2.83, 3.85, 1.28], "Al130": [2.82, -0.53, 5.04]}}, "other_routes_in_r²SCAN": ["Its top lies 0.19 eV over the given one's.", "Its top lies 0.16 eV over the given one's."], "run_times": ["r²SCAN relaxation in our DFT code (255 atoms): 63 s on 16 vCPUs (AMD EPYC).", "r²SCAN single point with a search for lower states in our DFT code, 4 runs (255 atoms): 123 to 201 s each on 16 vCPUs (AMD EPYC, Intel Xeon).", "sketches of the reaction's routes from a model of springs: 4 s on 2 vCPUs (Intel Xeon).", "searches for saddles and their ends with a learned potential, and not DFT (255 atoms): 49 s on one shared H100.", "r²SCAN single point in our DFT code, 4 runs (255 atoms): 45 to 51 s each on 16 vCPUs (AMD EPYC, Intel Xeon).", "r²SCAN relaxation of a reaction's end in our DFT code, 6 runs (255 atoms): 48 to 160 s each on 16 vCPUs (AMD EPYC, AMD EPYC 9755, Intel Xeon).", "r²SCAN elastic band in our DFT code, 3 runs (255 atoms): 558 to 996 s each on 16 vCPUs (AMD EPYC, Intel Xeon).", "HSE06 relaxation in our DFT code (255 atoms): 289 s on 16 vCPUs (AMD EPYC).", "HSE06 single point with a search for lower states in our DFT code, 4 runs (255 atoms): 433 to 934 s each on 32 vCPUs (AMD EPYC, Intel Xeon).", "HSE06 relaxation of a reaction's end in our DFT code, 2 runs (255 atoms): 281 to 476 s each on 16 vCPUs (AMD EPYC, AMD EPYC 9755).", "HSE06 elastic band in our DFT code (255 atoms): 1,784 s on 32 vCPUs (AMD EPYC).", "HISS single point with a search for lower states in our DFT code, 4 runs (255 atoms): 512 to 997 s each on 32 vCPUs (AMD EPYC, Intel Xeon).", "RPBE single point with a search for lower states in our DFT code, 4 runs (255 atoms): 82 to 231 s each on 16 vCPUs (Intel Xeon).", "r²SCAN displacements of hydrogen in our DFT code, 3 runs (255 atoms): 161 to 441 s each on 16 vCPUs (AMD EPYC, Intel Xeon)."]}